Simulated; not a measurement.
{"formula": "Sc4PTe2S", "space_group": "P2/m", "property": "optical response and colour of a metal", "method": {"name": "r²SCAN", "program": "dft", "known_error": "In our tests on 21 metals, its reflectance near 633 nm missed the measured one by 4 percentage points in the median, but by 19 to 28 in copper, TiN and AuAl₂, and in an earlier test by 38 in VN."}, "notes": ["The spectrum is that of independent particles, without local fields or spin–orbit coupling. The free electrons' damping isn't calculated, but taken as 0.1 eV. The transitions between bands are smeared by 0.1 eV, and their lifetimes, which would smooth peaks and dips, are left out.", "A reflectance is a flat surface's at normal incidence, and the colour is that of its mirror reflection in daylight. They and ε are means over polarisations. The film is free-standing and has that mean ε, and the sunlight is AM1.5G. The sphere is far smaller than the wavelength, and a value for a range is a mean over photon energy. The dip is the lowest clear local minimum from 390 to 750 nm, and its place is only rough.", "The lowest plasmon is taken as the first energy at which ε₁ rises through zero with an ε₂ under 2, or under 5 if that zero is sharp. The strongest peak of energy loss can lie far higher. Over 8 eV ε₁ often grazes zero, so the plasmon can be many eV wide, and another zero could have counted. Its energy hasn't been tested against measurement."], "structure": {"cell": {"a": 6.727, "b": 3.886, "c": 6.986, "beta": 108.72}, "sites": [["Sc", "2m", 0.2614, 0, 0.7975], ["Sc", "2n", 0.2297, 0.5, 0.2031], ["P", "1a", 0, 0, 0], ["Te", "1f", 0, 0.5, 0.5], ["Te", "1g", 0.5, 0, 0.5], ["S", "1e", 0.5, 0.5, 0]], "relaxed_in": "r²SCAN", "starting_structure": "a calculated one from the Alexandria database"}, "values": {"unscreened_plasma_energy_of_free_electrons_eV": 3.2, "least_unscreened_plasma_energy_over_polarisations_eV": 1.91, "polarisation_of_plasmon_and_onset": "in the direction in which the crystal conducts best", "lowest_plasmon_eV": 17.65, "interband_onset_eV": null, "reflectance_percent": {"450 nm": 27, "550 nm": 32, "633 nm": 40, "650 nm": 40}, "permittivity_at_633_nm": {"ε1": 2.5, "ε2": 12}, "dip_in_reflectance": {"wavelength_nm": 450, "reflectance_percent": 27}, "interband_ε2": {"0.5 eV": 45, "0.75 eV": 15, "1 eV": 5.9, "1.25 eV": 5.8, "1.5 eV": 7.7, "2 eV": 11, "3 eV": 6.5, "5 eV": 8.4}, "colour_CIELAB": {"L*": 64, "a*": 6, "b*": 8, "C*": 10}, "sunlight_absorbed_by_an_opaque_piece_percent": 57, "daylight_through_a_10_nm_film_percent": 46, "width_of_hyperbolic_range_eV": 0.55, "absorption_of_a_small_sphere_in_water_um2_per_um3": {"400 to 700 nm": 16, "700 to 1350 nm": 11}, "mean_interband_ε2_from_800_to_2500_nm": 13}, "ground_state": {"method": "r²SCAN", "program": "dft", "energy_above_hull_meV_per_atom": 36, "magnetic_order": "none"}, "notes_on_the_results": {"notes": ["The free electrons' plasma energy is 3.20 eV (3.7 along a, 3.6 along b and 1.9 perpendicular to the ab plane). The plasmon is given for light polarised in the direction in which the crystal conducts best. That polarisation's ε₁ first rises through zero at 1.50 eV, but with an ε₂ of 6.7 that is too damped to count as a plasmon. The lowest zero that is sharp, or has little loss, is the plasmon at 17.65 eV.", "Up to 8 eV, the mean ε₂ of the transitions between bands has local peaks of 46 at 0.5 eV, 14 at 1.8 eV and 10 at 4.0 eV. For light polarised in the direction in which the crystal conducts best, the ε₂ of the transitions between bands is already over 1 at 0.3 eV, the lowest energy that is looked at, so no onset is given. A clear window, in which it stays under 1 just above the plasmon, is looked for only where the plasmon lies under 5 eV.", "At 633 nm, by axis, ε is 1.3 + 8.0i nearly perpendicular to the bc plane, 1.9 + 7.3i along b and 4.3 + 21i at 5° from c. Depending on the polarisation, the reflectance runs from 33 to 52%, a contrast of 20 points by the unrounded values.", "Between 0.5 and 5 eV, a small sphere of it in water absorbs with its most prominent peak at 2.24 eV, where its cross-section for each volume is 19 μm² per μm³ and ε is 2.2 + 5.7i. By 5 eV that cross-section has risen further, to 48. The sphere's plasmon needs ε₁ near −3.5 and a small ε₂.", "From 0.63 eV to 1.18 eV the crystal is hyperbolic: ε₁ is negative for one polarisation and positive for another, and in both larger in size than ε₂. The loss matters least at 0.88 eV, where ε is −25 + 12i along b and 13 + 3.3i perpendicular to the ab plane. Its lower end is set by the negative ε₁, and just beyond it ε is −52 + 53i along b. Its upper end is set by the negative ε₁, and just beyond it ε is −6.5 + 6.8i along b."]}, "run_times": {"this_property": ["r²SCAN single point with independent-particle optics (8 atoms, 336 k-points, 84-point k-mesh for the optics, 114 bands, k·p interpolation between the k-points): 74 s on 4 vCPUs (AMD EPYC)."]}}